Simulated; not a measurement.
{"formula": "Gd5Ru2", "space_group": "C2/c", "property": "Mössbauer parameters", "of": {"nucleus": "155Gd"}, "method": {"name": "r²SCAN", "program": "dft", "known_error": "In our tests its isomer shifts missed 17 measured ones by 0.02 mm/s on average, of a range of 0.7."}, "notes": ["The parameters are for atoms at rest. Velocities are for the γ ray of 86.5 keV. The coupling is eQVzz, for the ground level's tabulated quadrupole moment Q of +1270 mb (Stone, IAEA, INDC(NDS)-0833, 2021). A site's number counts its element's sites in the structure's order.", "The isomer shift is against a source in SmPd₃, from the density at the nucleus by a straight line that is fitted to the measured shifts of 17 sites. Thirteen of those sites are in closely related silicides, and none is in an oxide. In our tests on three metals, Vzz was 0.4 to 1.6 times the measured one.", "Spin–orbit coupling is left out, which can move the gradients at and beside Gd. In our tests it moved some heavy elements' by next to nothing, and Bi's in Bi₂Se₃ by over half.", "The gradients are those of the magnetic state, whose order, uneven filling of the orbitals or slight distortion can give a site a gradient or an asymmetry that the structure's symmetry forbids.", "Where the asymmetry is near 1, the signs and Vzz's axis say little.", "The remaining notes are on the crystal's structure and ground state.", "r²SCAN can give a metal moments that are too large, or that the real one lacks, and can choose the wrong order."], "caution": "The crystal's structure or ground state is in some doubt; see the notes after the results.", "structure": {"cell": {"a": 16.092, "b": 6.441, "c": 7.232, "beta": 96.32}, "sites": [["Gd", "4e", 0, 0.0716, 0.25], ["Gd", "8f", 0.0922, 0.3917, 0.9128], ["Gd", "8f", 0.216, 0.0732, 0.3194], ["Ru", "8f", 0.1121, 0.2159, 0.5785]], "relaxed_in": "r²SCAN", "starting_structure": "a calculated one from the Open Quantum Materials Database"}, "values": {"sites": {"Gd1": {"isomer_shift_mm_per_s": -0.01, "quadrupole_coupling_mm_per_s": -2.83, "Vzz_1e21_V_per_m2": -6.43, "asymmetry": 0.09, "Vzz_axis": "at 76° to its shortest bond (to Ru)"}, "Gd2": {"isomer_shift_mm_per_s": 0.04, "quadrupole_coupling_mm_per_s": 1.82, "Vzz_1e21_V_per_m2": 4.14, "asymmetry": 1.0}, "Gd3": {"isomer_shift_mm_per_s": 0.01, "quadrupole_coupling_mm_per_s": -5.15, "Vzz_1e21_V_per_m2": -11.7, "asymmetry": 0.63, "Vzz_axis": "at 88° to its shortest bond (to Ru)"}}, "mean_isomer_shift_mm_per_s": 0.02}, "ground_state": {"method": "r²SCAN", "program": "dft", "energy_above_hull_meV_per_atom": 0, "magnetic_order": "ferromagnetic", "kind_of_order_is_decided_in_this_method": false}, "notes_on_the_results": {"notes": ["At Gd2 the asymmetry is so near 1 that the quadrupole coupling and Vzz have no sign.", "No hyperfine field is given, since in our tests at Eu and Gd its contact part was 3 to 8 times the whole measured field.", "The remaining notes are on the crystal's structure and ground state.", "The magnetic order is undecided, since the lowest states are too close to rank with confidence."]}, "run_times": {"this_property": ["r²SCAN single point with electric field gradients, 2 runs (14 atoms, spin-polarised): 95 s (240 k-points) and 3.7 min (540 k-points) on 16 vCPUs (AMD EPYC)."]}}